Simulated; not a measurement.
{"material": "ErZn₁₂ on Cd₂SeTe(110)", "family": "metallic compounds on III–V and II–VI semiconductors", "design": {"semiconductor": "Cd2SeTe", "face": "(110)", "contact": "ErZn12"}, "name": "ErZn₁₂ on Cd₂SeTe(110)", "semiconductor": "Cd2SeTe", "semiconductor_face": "(110)", "contact": "ErZn12", "contact_structure": "relaxed from COD 1524775", "contact_space_group": "I4/mmm", "spin": "none, so any magnetic order is left out", "terminating_element": null, "segregated_element": null, "method": "Periodic cells of alternating semiconductor and contact, each with two interfaces and its own orientation of the contact, which takes the strain. The learned potential PET-MAD chose each cell's endings and arrangement. Our DFT code then relaxed all but the semiconductor's middle in r²SCAN (PAW, 480 eV). A barrier joins r²SCAN's Fermi level to the bulk's HSE06 band edges through the electrostatic potential in that middle, with spin–orbit coupling in the valence edge. It and the interface energy are means of the cell's two interfaces. The interface energy is against the bulk semiconductor and the strained contact, whose strain energy is the learned potential's, at the chemical potentials given, which are in the middle of any range that is left free, and against the pure element for any added atoms. That with no reservoir has each cell at the potentials that favour it least, of those that the two crystals allow with the difference between the two mixed elements held as given. A relaxation has settled once its forces are under 0.12 eV/Å and the next step promises under 0.03 eV, or once they are under 0.35 eV/Å and two steps have gained under 0.03 eV.", "check_against_measurements": {"summary": "This method failed its comparison with measurements on such contacts. Against 47 published barriers of cleanly laid contacts on III–V crystals, nearly all pure metals and two on an antimony-covered face, it was 0.30 eV off (root mean square), and 0.19 eV too low on average. The difference between two contacts on one crystal was 0.22 eV off, which is worse than the 0.17 eV of predicting none, though the difference between two semiconductors under one metal did beat that. These compounds, the ordered alloys and interface energies are unchecked. So these values are this method's, and aren't known to be a real contact's.", "properties": {}}, "known_limit": "Where our DFT code holds a lanthanide's 4f shell in the core, it uses pslibrary's PAW files with an added f projector. That projector was set by agreement with VASP, so a repeat in VASP isn't wholly independent.", "notes": ["the 4f electrons of Er are held in the core, as for a trivalent atom", "every interface is clean and at 0 K; the search lets the outer 3 to 4 Å of each crystal mix, which for a reactive metal can take up most or all of the contact, as that may be only 11 Å thick", "the search is short and can miss the lowest arrangement, and the barriers have no image lowering or band bending", "the k-mesh is shifted to leave out the zone's centre, so states at a band's very edge aren't sampled; a negative barrier means that the Fermi level lies in the band, and its size is rough", "VASP supplied the band edges' small steps from the k-mesh to the true extrema, and the spin–orbit shift", "the learned potential was given Y in place of Er", "the two mixed elements' chemical potentials differ as the energies of formation of CdSe and CdTe do, or as nearly as the contact allows", "Cd₂SeTe is an ordered crystal, which stands for the alloy with equal parts", "a parent compound's calculated gap is 0.2 to 0.4 eV too narrow, so this crystal's is probably narrower than the real alloy's", "the comparison with measurements above has no II–VI crystal; in a separate one, electron barriers on ZnS, ZnTe and CdTe were nearly 0.4 eV too low"], "caution": "Some of these results are doubtful; see the notes after them.", "electron_barrier_eV": -0.16, "hole_barrier_eV": 1.26, "hse06_band_gap_eV": 1.1, "interface_energy_J_per_m2": 0.39, "interface_energy_with_no_reservoir_J_per_m2": 0.92, "values_are": "means over the cells", "cells_without_a_result": 0, "barrier_standard_error_eV": 0.14, "barrier_standard_error_is": "from the 0.14 eV by which such a contact's cells usually scatter", "chemical_potentials_against_the_elements_eV": {"Cd": -0.55, "Se": -0.95, "Te": -0.55, "Er": -1.35, "Zn": -0.11}, "cells": [{"contact_face": "(211)", "contact_strains_percent": [-2.7, -6.7], "area_angstrom2": 113.9, "formula": "Cd41Er12Se26Te20Zn102", "electron_barrier_eV": -0.16, "hole_barrier_eV": 1.26, "interface_energy_J_per_m2": 0.39, "rough_electron_barriers_at_the_semiconductors_upper_and_lower_faces_from_the_field_in_its_middle_eV": [-0.07, -0.26], "k_mesh": [4, 2, 1], "largest_force_eV_per_angstrom": 0.042, "relaxation_settled": true, "thickest_mixed_layer_angstrom": 1.8, "contact_atoms": 114, "contact_atoms_over_3.6_angstrom_from_the_semiconductors": 80, "structure_from_the_learned_potential": {"lattice_angstrom": [[0.0, 6.324, 0.0], [-18.003, 0.0, 0.0], [-2.328, 1.755, 39.777]], "species": ["Zn", "Zn", "Zn", "Zn", "Zn", "Zn", "Zn", "Zn", "Zn", "Zn", "Zn", "Zn", "Zn", "Zn", "Zn", "Zn", "Zn", "Zn", "Zn", "Zn", "Zn", "Zn", "Er", "Se", "Zn", "Er", "Er", "Cd", "Zn", "Se", "Se", "Se", "Se", "Te", "Te", "Te", "Cd", "Te", "Cd", "Cd", "Cd", "Se", "Cd", "Se", "Cd", "Se", "Cd", "Se", "Cd", "Cd", "Te", "Cd", "Te", "Cd", "Te", "Cd", "Te", "Se", "Cd", "Se", "Cd", "Se", "Cd", "Se", "Cd", "Cd", "Te", "Cd", "Te", "Cd", "Te", "Cd", "Te", "Se", "Cd", "Se", "Cd", "Se", "Cd", "Se", "Cd", "Cd", "Te", "Cd", "Te", "Cd", "Te", "Cd", "Te", "Se", "Cd", "Se", "Cd", "Se", "Cd", "Se", "Cd", "Cd", "Cd", "Cd", "Cd", "Te", "Te", "Te", "Te", "Se", "Se", "Se", "Se", "Er", "Zn", "Er", "Er", "Cd", "Se", "Cd", "Cd", "Zn", "Zn", "Zn", "Cd", "Zn", "Zn", "Zn", "Zn", "Zn", "Zn", "Zn", "Zn", "Zn", "Zn", "Zn", "Zn", "Zn", "Zn", "Zn", "Zn", "Zn", "Zn", "Zn", "Zn", "Zn", "Zn", "Zn", "Zn", "Er", "Er", "Zn", "Zn", "Zn", "Zn", "Zn", "Zn", "Zn", "Zn", "Zn", "Zn", "Zn", "Zn", "Zn", "Zn", "Zn", "Zn", "Zn", "Zn", "Zn", "Zn", "Zn", "Zn", "Zn", "Zn", "Er", "Er", "Zn", "Zn", "Zn", "Zn", "Zn", "Zn", "Zn", "Zn", "Zn", "Zn", "Zn", "Zn", "Zn", "Zn", "Zn", "Zn", "Zn", "Zn", "Zn", "Zn", "Zn", "Zn", "Zn", "Zn", "Er", "Er", "Zn", "Zn"], "cartesian_positions_angstrom": [[-5.858, 2.801, -15.944], [-14.665, 5.869, -15.858], [-16.496, 1.333, -15.537], [-9.767, 6.085, -15.301], [-7.815, 4.187, -15.004], [-15.72, 3.672, -14.865], [-0.781, 0.317, -14.769], [-1.817, 2.57, -14.861], [-14.17, 1.744, -14.707], [-5.376, 5.01, -14.522], [-11.314, 1.826, -14.267], [-2.72, 4.943, -14.188], [-0.166, 4.307, -14.071], [-6.203, 1.008, -14.089], [-12.321, 5.759, -14.022], [-10.255, 4.057, -13.994], [-4.25, 2.693, -13.928], [-8.694, 1.896, -13.868], [-13.345, 3.64, -13.279], [-17.634, 2.04, -13.284], [-8.124, 5.914, -13.163], [-3.887, 0.453, -12.798], [-15.904, 6.023, -12.816], [-13.323, 1.071, -12.415], [-1.384, 0.232, -12.348], [-6.552, 3.284, -11.925], [-2.236, 3.221, -11.703], [-10.21, 2.432, -11.636], [-16.277, 2.681, -11.329], [-14.354, 4.314, -11.126], [-0.048, 4.884, -10.975], [-4.467, 4.89, -10.983], [-8.761, 4.792, -11.063], [-6.749, 1.74, -9.221], [-11.256, 1.518, -9.18], [-2.274, 1.676, -9.059], [-13.563, 6.105, -9.129], [-15.816, 1.504, -8.983], [-8.916, -0.034, -8.813], [-4.556, 0.025, -8.771], [-0.09, -0.061, -8.65], [-13.458, 4.742, -6.807], [-15.672, 3.252, -6.754], [-9.013, 4.694, -6.722], [-11.259, 3.189, -6.826], [-4.542, 4.732, -6.698], [-6.769, 3.22, -6.791], [0.001, 4.627, -6.626], [-2.304, 3.263, -6.733], [-13.502, 6.213, -4.5], [-15.753, 1.58, -4.5], [-9.002, 6.213, -4.5], [-11.252, 1.58, -4.5], [-4.501, 6.213, -4.5], [-6.751, 1.58, -4.5], [0.0, 6.213, -4.5], [-2.25, 1.58, -4.5], [-13.502, 4.744, -2.25], [-15.753, 3.273, -2.25], [-9.002, 4.744, -2.25], [-11.252, 3.273, -2.25], [-4.501, 4.744, -2.25], [-6.751, 3.273, -2.25], [0.0, 4.744, -2.25], [-2.25, 3.273, -2.25], [-13.502, 6.213, 0.0], [-15.753, 1.58, 0.0], [-9.002, 6.213, 0.0], [-11.252, 1.58, 0.0], [-4.501, 6.213, 0.0], [-6.751, 1.58, 0.0], [0.0, 6.213, 0.0], [-2.25, 1.58, 0.0], [-13.502, 4.744, 2.25], [-15.753, 3.273, 2.25], [-9.002, 4.744, 2.25], [-11.252, 3.273, 2.25], [-4.501, 4.744, 2.25], [-6.751, 3.273, 2.25], [0.0, 4.744, 2.25], [-2.25, 3.273, 2.25], [-13.502, 6.213, 4.5], [-15.753, 1.58, 4.5], [-9.002, 6.213, 4.5], [-11.252, 1.58, 4.5], [-4.501, 6.213, 4.5], [-6.751, 1.58, 4.5], [0.0, 6.213, 4.5], [-2.25, 1.58, 4.5], [-13.477, 4.734, 6.69], [-15.73, 3.299, 6.729], [-8.957, 4.72, 6.734], [-11.205, 3.267, 6.77], [-4.543, 4.623, 6.656], [-6.801, 3.088, 6.89], [-0.051, 4.673, 6.691], [-2.296, 3.196, 6.805], [-4.638, -0.036, 8.662], [-13.434, 0.128, 8.72], [-0.036, 0.018, 8.706], [-8.917, -0.05, 8.882], [-15.795, 1.642, 9.004], [-11.152, 1.673, 9.098], [-6.742, 1.656, 9.321], [-2.345, 1.587, 9.278], [-13.425, 4.549, 10.634], [-4.533, 4.636, 10.901], [-17.904, 4.895, 11.001], [-9.185, 4.851, 11.178], [-15.641, 3.215, 11.623], [-3.297, 2.705, 11.87], [-11.322, 3.121, 11.831], [-2.353, 6.054, 11.944], [-6.813, 4.029, 12.304], [-13.531, 1.403, 12.356], [-5.574, 1.229, 12.691], [-16.997, 0.356, 12.91], [-13.557, 5.3, 13.024], [-1.135, 2.223, 13.215], [-9.945, 6.025, 13.308], [-8.283, 1.785, 13.482], [-0.16, 4.437, 14.013], [-2.588, 4.164, 14.179], [-15.644, 4.587, 14.237], [-13.635, 2.814, 14.391], [-4.642, 5.56, 14.402], [-7.295, 5.917, 14.607], [-16.821, 2.456, 14.545], [-11.703, 4.484, 14.582], [-3.33, 1.546, 14.434], [-1.157, 0.173, 14.967], [-9.19, 3.938, 14.806], [-10.77, 1.951, 14.765], [-6.562, 3.544, 15.073], [-15.364, 0.517, 15.176], [-12.812, 0.724, 15.872], [-10.272, 6.083, 15.953], [-1.373, 2.694, 15.977], [-5.444, 1.504, 15.878], [-4.102, 3.682, 16.111], [-14.184, 4.973, 16.206], [-14.999, 2.525, 16.656], [-5.897, 5.574, 16.846], [-17.196, 1.433, 16.857], [-8.107, 4.708, 16.968], [-17.18, 4.651, 17.006], [-8.139, 1.524, 17.048], [-12.602, 3.162, 16.927], [-3.553, 6.357, 16.795], [-10.29, 3.676, 17.147], [-1.302, 0.41, 17.486], [-11.068, 1.44, 17.826], [-2.172, 4.5, 17.789], [-12.398, 5.569, 18.003], [-3.323, 2.294, 18.104], [-15.242, 0.247, 18.159], [-6.098, 3.314, 18.035], [-0.803, 2.552, 18.628], [-9.855, 5.689, 18.564], [-14.357, 4.106, 18.601], [-5.311, 0.936, 18.589], [-13.483, 1.697, 19.037], [-4.529, 4.877, 19.143], [-16.332, 2.712, 19.268], [-7.356, 5.914, 19.304], [-17.586, 0.503, 19.377], [-8.589, 3.667, 19.297], [-0.333, 4.525, 20.047], [-9.324, 1.36, 19.945], [-2.51, 3.569, 20.258], [-11.51, 0.372, 20.209], [-2.508, 0.355, 20.282], [-11.5, 3.525, 20.178], [-16.014, 5.121, 20.286], [-7.0, 1.991, 20.206], [-13.692, 5.729, 20.502], [-4.677, 2.548, 20.49], [-14.419, 3.382, 21.094], [-5.447, 0.26, 21.15], [-15.722, 1.198, 21.235], [-6.733, 4.379, 21.221], [-0.524, 2.184, 21.438], [-9.484, 5.285, 21.292], [-4.233, 4.539, 21.928], [-13.121, 1.391, 21.878], [-17.667, 6.083, 21.987], [-8.636, 2.915, 21.91], [-16.823, 3.674, 22.358], [-7.881, 0.5, 22.363], [-1.726, 4.747, 22.562], [-10.395, 1.299, 22.418], [-2.942, 2.513, 22.543], [-11.861, 5.69, 22.636], [-3.78, 0.276, 23.219], [-12.771, 3.559, 23.076], [-5.996, 5.566, 23.502], [-14.847, 2.394, 23.483], [-5.981, 2.422, 23.464], [-14.881, 5.626, 23.492], [-1.392, 0.731, 23.516], [-10.42, 3.658, 23.412]]}, "structure_relaxed_in_r2scan": {"lattice_angstrom": [[0.0, 6.324, 0.0], [-18.003, 0.0, 0.0], [-2.314, 1.73, 39.687]], "species": ["Zn", "Zn", "Zn", "Zn", "Zn", "Zn", "Zn", "Zn", "Zn", "Zn", "Zn", "Zn", "Zn", "Zn", "Zn", "Zn", "Zn", "Zn", "Zn", "Zn", "Zn", "Zn", "Er", "Se", "Zn", "Er", "Er", "Cd", "Zn", "Se", "Se", "Se", "Se", "Te", "Te", "Te", "Cd", "Te", "Cd", "Cd", "Cd", "Se", "Cd", "Se", "Cd", "Se", "Cd", "Se", "Cd", "Cd", "Te", "Cd", "Te", "Cd", "Te", "Cd", "Te", "Se", "Cd", "Se", "Cd", "Se", "Cd", "Se", "Cd", "Cd", "Te", "Cd", "Te", "Cd", "Te", "Cd", "Te", "Se", "Cd", "Se", "Cd", "Se", "Cd", "Se", "Cd", "Cd", "Te", "Cd", "Te", "Cd", "Te", "Cd", "Te", "Se", "Cd", "Se", "Cd", "Se", "Cd", "Se", "Cd", "Cd", "Cd", "Cd", "Cd", "Te", "Te", "Te", "Te", "Se", "Se", "Se", "Se", "Er", "Zn", "Er", "Er", "Cd", "Se", "Cd", "Cd", "Zn", "Zn", "Zn", "Cd", "Zn", "Zn", "Zn", "Zn", "Zn", "Zn", "Zn", "Zn", "Zn", "Zn", "Zn", "Zn", "Zn", "Zn", "Zn", "Zn", "Zn", "Zn", "Zn", "Zn", "Zn", "Zn", "Zn", "Zn", "Er", "Er", "Zn", "Zn", "Zn", "Zn", "Zn", "Zn", "Zn", "Zn", "Zn", "Zn", "Zn", "Zn", "Zn", "Zn", "Zn", "Zn", "Zn", "Zn", "Zn", "Zn", "Zn", "Zn", "Zn", "Zn", "Er", "Er", "Zn", "Zn", "Zn", "Zn", "Zn", "Zn", "Zn", "Zn", "Zn", "Zn", "Zn", "Zn", "Zn", "Zn", "Zn", "Zn", "Zn", "Zn", "Zn", "Zn", "Zn", "Zn", "Zn", "Zn", "Er", "Er", "Zn", "Zn"], "cartesian_positions_angstrom": [[-5.848, 2.781, -15.876], [-14.702, 5.81, -15.747], [-16.512, 1.322, -15.561], [-9.761, 6.166, -15.218], [-7.768, 4.253, -14.977], [-15.807, 3.64, -14.804], [-0.78, 0.31, -14.778], [-1.871, 2.527, -14.715], [-14.201, 1.736, -14.72], [-5.322, 5.008, -14.453], [-11.412, 1.829, -14.182], [-2.7, 4.964, -14.13], [-0.194, 4.309, -14.039], [-6.154, 1.005, -14.07], [-12.251, 5.723, -14.049], [-10.25, 3.982, -14.212], [-4.279, 2.709, -13.838], [-8.667, 1.917, -13.872], [-13.425, 3.681, -13.323], [-17.655, 2.039, -13.249], [-8.117, 5.951, -13.132], [-3.863, 0.446, -12.724], [-15.928, 6.018, -12.825], [-13.306, 1.032, -12.453], [-1.37, 0.3, -12.338], [-6.542, 3.36, -11.939], [-2.269, 3.272, -11.652], [-10.106, 2.412, -11.661], [-16.216, 2.578, -11.328], [-14.405, 4.318, -11.153], [-0.049, 4.864, -10.992], [-4.493, 4.869, -10.917], [-8.758, 4.797, -11.068], [-6.753, 1.759, -9.243], [-11.26, 1.508, -9.205], [-2.278, 1.696, -9.045], [-13.566, 6.062, -9.154], [-15.806, 1.467, -8.942], [-8.909, -0.032, -8.82], [-4.565, 0.057, -8.742], [-0.112, -0.081, -8.682], [-13.444, 4.738, -6.795], [-15.669, 3.266, -6.771], [-9.013, 4.698, -6.715], [-11.251, 3.177, -6.857], [-4.542, 4.733, -6.679], [-6.769, 3.226, -6.816], [0.005, 4.634, -6.618], [-2.296, 3.278, -6.738], [-13.502, 6.213, -4.5], [-15.753, 1.58, -4.5], [-9.002, 6.213, -4.5], [-11.252, 1.58, -4.5], [-4.501, 6.213, -4.5], [-6.751, 1.58, -4.5], [0.0, 6.213, -4.5], [-2.25, 1.58, -4.5], [-13.502, 4.744, -2.25], [-15.753, 3.273, -2.25], [-9.002, 4.744, -2.25], [-11.252, 3.273, -2.25], [-4.501, 4.744, -2.25], [-6.751, 3.273, -2.25], [0.0, 4.744, -2.25], [-2.25, 3.273, -2.25], [-13.502, 6.213, 0.0], [-15.753, 1.58, 0.0], [-9.002, 6.213, 0.0], [-11.252, 1.58, 0.0], [-4.501, 6.213, 0.0], [-6.751, 1.58, 0.0], [0.0, 6.213, 0.0], [-2.25, 1.58, 0.0], [-13.502, 4.744, 2.25], [-15.753, 3.273, 2.25], [-9.002, 4.744, 2.25], [-11.252, 3.273, 2.25], [-4.501, 4.744, 2.25], [-6.751, 3.273, 2.25], [0.0, 4.744, 2.25], [-2.25, 3.273, 2.25], [-13.502, 6.213, 4.5], [-15.753, 1.58, 4.5], [-9.002, 6.213, 4.5], [-11.252, 1.58, 4.5], [-4.501, 6.213, 4.5], [-6.751, 1.58, 4.5], [0.0, 6.213, 4.5], [-2.25, 1.58, 4.5], [-13.472, 4.743, 6.69], [-15.724, 3.307, 6.75], [-8.961, 4.715, 6.71], [-11.202, 3.262, 6.803], [-4.534, 4.623, 6.642], [-6.8, 3.104, 6.898], [-0.043, 4.681, 6.694], [-2.292, 3.201, 6.834], [-4.63, -0.051, 8.675], [-13.429, 0.157, 8.729], [-0.016, -0.018, 8.765], [-8.909, -0.081, 8.895], [-15.797, 1.662, 9.035], [-11.13, 1.672, 9.127], [-6.739, 1.641, 9.284], [-2.326, 1.565, 9.276], [-13.386, 4.548, 10.61], [-4.472, 4.61, 10.878], [-17.888, 4.864, 11.06], [-9.09, 4.735, 11.147], [-15.542, 3.244, 11.654], [-3.288, 2.658, 11.86], [-11.314, 3.186, 11.855], [-2.335, 6.027, 11.942], [-6.722, 4.131, 12.433], [-13.454, 1.444, 12.356], [-5.609, 1.27, 12.694], [-17.031, 0.393, 12.95], [-13.53, 5.343, 13.012], [-1.162, 2.162, 13.26], [-9.925, 5.983, 13.234], [-8.363, 1.819, 13.479], [-0.191, 4.414, 13.984], [-2.645, 4.095, 14.092], [-15.633, 4.63, 14.196], [-13.59, 2.803, 14.419], [-4.677, 5.53, 14.388], [-7.329, 5.993, 14.726], [-16.77, 2.507, 14.54], [-11.7, 4.567, 14.572], [-3.371, 1.516, 14.463], [-1.23, 0.135, 14.952], [-9.165, 4.008, 14.845], [-10.771, 2.072, 14.923], [-6.615, 3.527, 15.149], [-15.327, 0.55, 15.17], [-12.773, 0.712, 15.863], [-10.232, 6.138, 15.922], [-1.34, 2.719, 15.915], [-5.505, 1.459, 15.865], [-4.092, 3.634, 16.069], [-14.13, 4.978, 16.133], [-15.033, 2.592, 16.612], [-5.85, 5.498, 16.868], [-17.19, 1.444, 16.832], [-8.09, 4.717, 17.023], [-17.171, 4.689, 16.99], [-8.161, 1.526, 17.106], [-12.616, 3.14, 16.921], [-3.542, 6.348, 16.72], [-10.302, 3.688, 17.167], [-1.306, 0.414, 17.466], [-11.082, 1.44, 17.866], [-2.164, 4.489, 17.738], [-12.381, 5.564, 17.997], [-3.326, 2.256, 18.061], [-15.207, 0.248, 18.097], [-6.092, 3.26, 18.043], [-0.796, 2.562, 18.561], [-9.869, 5.684, 18.579], [-14.353, 4.117, 18.561], [-5.315, 0.896, 18.586], [-13.492, 1.708, 19.066], [-4.521, 4.841, 19.11], [-16.328, 2.729, 19.188], [-7.382, 5.914, 19.34], [-17.579, 0.522, 19.323], [-8.57, 3.668, 19.3], [-0.359, 4.566, 19.946], [-9.368, 1.391, 19.945], [-2.513, 3.547, 20.196], [-11.529, 0.373, 20.229], [-2.522, 0.327, 20.235], [-11.503, 3.545, 20.179], [-16.027, 5.118, 20.224], [-7.014, 1.957, 20.235], [-13.697, 5.726, 20.476], [-4.675, 2.509, 20.468], [-14.435, 3.398, 21.068], [-5.454, 0.231, 21.146], [-15.704, 1.191, 21.171], [-6.729, 4.345, 21.226], [-0.544, 2.169, 21.363], [-9.536, 5.316, 21.329], [-4.231, 4.504, 21.9], [-13.129, 1.43, 21.851], [-17.654, 6.095, 21.925], [-8.655, 2.923, 21.895], [-16.84, 3.661, 22.29], [-7.936, 0.51, 22.485], [-1.691, 4.7, 22.427], [-10.46, 1.355, 22.377], [-2.948, 2.47, 22.451], [-11.926, 5.729, 22.652], [-3.781, 0.224, 23.18], [-12.815, 3.599, 23.107], [-5.981, 5.528, 23.488], [-14.889, 2.343, 23.399], [-5.967, 2.391, 23.449], [-14.912, 5.602, 23.414], [-1.406, 0.684, 23.433], [-10.439, 3.718, 23.348]]}}], "notes_on_the_results": {"notes": ["in cell 1 the two interfaces together are rich in the semiconductor's anions, as the search could choose among a face's endings and add atoms; a real contact with fewer to draw on could have another barrier", "at electron barriers under 0.14 eV the Fermi level is inside r²SCAN's own conduction band, whose electrons may hold the barrier up", "in its cell the two crystals have mixed, so the interface isn't abrupt: the barrier there is that of the mixed layer found, and not of the contact's own crystal and face, and the interface energy includes the heat of that reaction, as far as this thin cell and short search let it go", "the search could add or remove atoms at the chemical potentials given, as if from a reservoir, and the interface energy includes what that gained; had the two crystals been their only source, with pure elements left over or the alloy's proportions shifted, the same cells would give 0.92 J/m², or less if those elements reacted in turn"]}, "run_times": ["structure search with the learned potential PET-MAD (201 atoms): 748 s on 16 vCPUs (Intel Xeon).", "r²SCAN relaxation in our DFT code (201 atoms): 319 s on 60 vCPUs (AMD EPYC).", "r²SCAN single point in our DFT code (201 atoms): 1,210 s on 60 vCPUs (Intel Xeon)."]}